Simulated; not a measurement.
{"formula": "WMo2Te2S4", "space_group": "P3m1", "property": "relaxed structure and formation energy", "method": {"name": "r²SCAN+rVV10", "program": "our DFT code", "known_error": "On layered crystals in our tests, it missed measured formation enthalpies by 0.08 eV per atom and volumes by 1.9% on average. Its competing phases and elements may have used any of our builds. Put on one zero, their energies agreed within 0.13 meV per atom in nine of ten, but about one magnetic run in fifty ended in another state."}, "notes": ["A learned potential took the relaxation's first steps, and DFT finished it. No distortion of lower symmetry was looked for, except any that an order of spins or orbitals brings, so the crystal may be unstable against one.", "The values with spin–orbit coupling rest on a further run, with no atom moved. All the others leave it out. In our tests on six compounds, our DFT code and VASP differed by 0.01 eV per atom on average in the coupling's effect on the formation energy.", "The hull is built from a list of measured and predicted phases of these elements, in the same method. Most of those were relaxed by a learned potential and then loosely by DFT, which in a few left the potential's cell as it was.", "In our tests the cohesive energies of 22 transition metals missed by 0.4 eV per atom on average, and a compound carries its elements' errors in proportion.", "A label such as Mo1 counts that element's sites, in the structure's order.", "The formation energy is relative to bcc W, bcc Mo, trigonal Te and orthorhombic S₈."], "caution": "Some of these results are doubtful; see the notes after them.", "structure": {"cell": {"a": 3.279, "c": 20.237}, "sites": [["W", "1a", 0, 0, 0], ["Mo", "1a", 0, 0, 0.364], ["Mo", "1b", "1/3", "2/3", 0.6963], ["Te", "1b", "1/3", "2/3", 0.27], ["Te", "1b", "1/3", "2/3", 0.458], ["S", "1a", 0, 0, 0.621], ["S", "1a", 0, 0, 0.7714], ["S", "1b", "1/3", "2/3", 0.0755], ["S", "1b", "1/3", "2/3", 0.9245]], "relaxed_in": "r²SCAN+rVV10", "before_relaxation": {"source": "a calculated one from the Alexandria database", "space_group": "P3m1", "cell": {"a": 3.299, "c": 22.345}, "sites": [["W", "1a", 0, 0, 0], ["Mo", "1a", 0, 0, 0.3632], ["Mo", "1b", "1/3", "2/3", 0.6908], ["Te", "1b", "1/3", "2/3", 0.2774], ["Te", "1b", "1/3", "2/3", 0.4491], ["S", "1a", 0, 0, 0.6224], ["S", "1a", 0, 0, 0.7592], ["S", "1b", "1/3", "2/3", 0.0687], ["S", "1b", "1/3", "2/3", 0.9312]]}}, "values": {"formation_energy_eV_per_atom": -0.652, "energy_above_hull_meV_per_atom": 86, "cohesive_energy_eV_per_atom": 4.84, "band_gap_eV": 0.0, "states_at_fermi_level_per_eV_per_atom": 0.07, "unenhanced_sommerfeld_coefficient_mJ_per_K2_per_mol_of_atoms": 0.16, "density_g_per_cm3": 6.69, "volume_Å3_per_atom": 20.94, "magnetic_order": "none", "formation_energy_with_spin_orbit_eV_per_atom": -0.641, "band_gap_with_spin_orbit_eV": 0.0, "states_at_fermi_level_with_spin_orbit_per_eV_per_atom": 0.07, "dimensions_of_bonding": 2, "is_polar": true, "nearest_neighbours_Å": {"Mo–S": 2.43, "W–S": 2.43, "Mo–Te": 2.68}, "neighbours": {"W": "6 S at 2.43 Å and 6 W at 3.28 Å [WS₆ trigonal prism]", "Mo1": "6 Te at 2.68 Å and 6 Mo at 3.28 Å [MoTe₆ trigonal prism]", "Mo2": "6 S at 2.43 Å and 6 Mo at 3.28 Å [MoS₆ trigonal prism]", "Te1 and Te2": "3 Mo at 2.68 Å", "S1 and S2": "3 Mo at 2.43 Å", "S3 and S4": "3 W at 2.43 Å"}, "lowest_mixture_of_other_formulas": [{"formula": "MoS2", "space_group": "P6_3/mmc", "share_of_atoms": 0.333, "formation_energy_eV_per_atom": -0.991, "structure_is_from": "the Materials Project"}, {"formula": "MoTe2", "space_group": "P6_3/mmc", "share_of_atoms": 0.333, "formation_energy_eV_per_atom": -0.306, "structure_is_from": "the Materials Project"}, {"formula": "WS2", "space_group": "P6_3/mmc", "share_of_atoms": 0.333, "formation_energy_eV_per_atom": -0.916, "structure_is_from": "the Materials Project"}], "energy_above_that_mixture_meV_per_atom": 86}, "notes_on_the_results": {"notes": ["The states at the Fermi level are averaged over about 0.1 eV. Its bands overlap so little that this average may be what gives it most of them, so they and the Sommerfeld coefficient are only rough.", "Through its 6 S, W shares edges with 6 W. Through its 6 Te, Mo1 shares edges with 6 Mo. Through its 6 S, Mo2 shares edges with 6 Mo.", "The strongest bonds, judged by their lengths, form layers, and the shortest contact between those is S–S at 3.63 Å.", "No lower state came from starting with parallel spins.", "Any gap is under 0.05 eV, as the valence and conduction bands touch or nearly do.", "With spin–orbit coupling it has no gap, as the valence and conduction bands overlap by at least 0.02 eV. Without it there is none, as they overlap by at least 0.02 eV. The two overlaps come from different k-points, so a change in them needn't all be the coupling's.", "Its bands, in r²SCAN+rVV10, touch or overlap only slightly, and that functional can close a real gap."]}, "run_times": {"relaxation_and_ground_state": ["The learned potential PET-MAD, first guess at the structure, which DFT may not use (9 atoms): 14 s on 4 vCPUs (Intel Xeon).", "Our DFT code, r²SCAN+rVV10 single point, 4 runs (9 atoms): from 18 s (225 k-points, light settings) to 26 s (98 k-points, spin-polarised) on 4 vCPUs (Intel Xeon), summing to 88 s.", "Our DFT code, r²SCAN+rVV10 relaxation, 3 runs (9 atoms): from 9 s (144 k-points, 7 steps) to 10 s (242 k-points, 4 steps) on 16 vCPUs (Intel Xeon), summing to 28 s.", "Our DFT code, r²SCAN+rVV10 single point with band energies, 3 runs (9 atoms, 288 k-points): from 9 s (bands at 54 k-points) to 29 s (bands at 481 k-points) on 16 vCPUs (Intel Xeon), summing to 55 s.", "Our DFT code, r²SCAN+rVV10 single point with band energies (9 atoms, 288 k-points, bands at 11 k-points): 36 s on 4 vCPUs (Intel Xeon).", "Our DFT code, r²SCAN+rVV10 single point with density of states (9 atoms, 144 k-points, 1,152-point k-mesh for the density of states): 8 s on 16 vCPUs (Intel Xeon).", "Our DFT code, r²SCAN+rVV10+SOC single point with density of states (9 atoms, 144 k-points, 1,152-point k-mesh for the density of states): 97 s on 16 vCPUs (Intel Xeon).", "Our DFT code, r²SCAN+rVV10+SOC single point with band energies (9 atoms, 144 k-points, bands at 11 k-points): 12 s on 16 vCPUs (Intel Xeon).", "Together these used 63 vCPU-minutes."]}}